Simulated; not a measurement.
{"material": "amorphous SiO₂/largely crystalline HfO₂ with an oxide layer of 50% Dy and 50% P", "family": "dipole layers between amorphous silica and largely crystalline hafnia", "design": {"dopant": "Dy", "codopant": "P", "share": 50}, "added_cations_1e14_per_cm2": {"Dy": 3.63, "P": 3.63}, "method": "Learned potentials made this structure. NEP89 quenched the two films, and PET-MAD relaxed them, and then, with every mass set to 25 u, melted the middle of the stack at 5000 K, held it at 3200 K for 4.5 ps, cooled it to 1400 K in 9 ps and then to 100 K, and relaxed it. r²SCAN in our DFT code at 500 eV (PAW, Γ point, dipole correction) then relaxed it for up to 12 steps, towards 0.12 eV/Å. Atoms tagged 0 stayed where the potentials put them, and those tagged 2 moved as one body. The undoped stacks' and crystalline oxides' values were calculated beforehand in our DFT code, with the same PAW files. A threshold shift is the vacuum step of a blank, which is the same stack with a layer of HfO₂, less this stack's. The learned potential is poor for open 4f shells, so it melted Y in place of Dy, and only the DFT relaxation tells the two apart. There Dy is trivalent, with its 4f electrons held in the core, so their levels are left out of the gap. In trials with P alone, no chain of bonds joined the silica to the hafnia in 3 of 16 cells. The shift of such a cell is that of two separate faces with the oxide between them, and not of a bonded gate stack.", "check_against_measurements": "This method missed its check: for six elements, differences between mean shifts were 0.32 V off, where 0.25 was allowed and predicting no change gives 0.44. That supports a large change's direction, and not its size. The other quantities are unchecked. Measured with Dy alone, in other stacks: about −0.25 V from a 1 nm cap, of which an unknown share reached the interface (Van Elshocht et al., Journal of Vacuum Science and Technology B 27, 209, 2009). No measured shift was compared for P.", "limits": "There is no silicon channel, gate metal or fixed charge, and the layer was put at the interface by hand. The potentials have no explicit long-range electrostatics. PET-MAD's energies favour large dipoles more than r²SCAN's do, so it probably exaggerates differences between layers. The slab's free faces can set its gap. The melt's height is fixed by an assumed volume for each oxide, which the added thickness mostly repeats.", "note": "This is one small glass. Its step scatters from glass to glass by 0.6 to 1.2 V, depending on the layer, so only the mean of many is a prediction. A state's shares are as our DFT code divides it among the atoms, and another division would give other shares.", "caution": "Some of these results are doubtful; see the notes after them.", "zero_of_the_shifts": "The blank only adds HfO₂ to HfO₂, which should shift nothing, yet its vacuum step lies 0.26 ± 0.05 V from that of the stack with no layer, for an unknown cause. So the zero of these shifts is unsure by about that much, and those from the blank were mostly more negative than the measured ones. This layer's mean shift is negative from the blank and positive from the stack with no layer, so the calculation doesn't show which way it moves a threshold.", "threshold_shift_of_all_cells_V": {"mean": -0.204, "standard_error": 0.08, "cells": 128, "mean_from_the_stack_with_no_layer": 0.061}, "r2SCAN": {"vacuum_step_hafnia_less_silica_eV": -1.534, "slab_gap_eV": 3.63, "highest_filled_state_shares": {"O": 0.95, "Si": 0.02, "Hf": 0.0, "P": 0.0, "Dy": 0.03}, "lowest_empty_state_shares": {"O": 0.39, "Si": 0.01, "Hf": 0.6, "P": 0.0, "Dy": 0.0}, "threshold_shift_V": 0.568, "largest_force_left_eV_per_angstrom": 0.102, "dopants": {"Dy": {"effective_coordination_number": 5.11, "oxygen_bond_angstrom": 2.26, "share_of_its_oxygens_on_Si": 0.37, "share_of_its_oxygens_on_Hf": 0.37}, "P": {"effective_coordination_number": 3.96, "oxygen_bond_angstrom": 1.53, "share_of_its_oxygens_on_Si": 0.44, "share_of_its_oxygens_on_Hf": 0.19}}, "Si_O_Si_bridges": 41, "oxygens_on_one_Si": 15, "O_O_bonds": 0}, "HSE06_on_that_structure": {"vacuum_step_hafnia_less_silica_eV": -1.702, "slab_gap_eV": 4.684}, "structure_from_the_learned_potentials": {"cell_angstrom": [10.5, 10.5, 30.0], "elements": "O Si Si Si O O O Si O O O O O O O Si O O Si Si O O Si O O Si O O Si O Si O Si O Si O O O Si O O O O O Si Si O O O Si O O O O Si O O Si O O O O O Si O Si O Si Si Si O O O O Hf O O O Hf Hf O Hf O Hf Hf O O Hf O O O O Hf O O O O Hf Hf O O O Hf O O Hf O O O O Hf O Hf Hf O O Hf Hf Hf O O O O O O O O O Hf O O Hf Hf Hf Hf O O O O Hf O O O O P O O O O P O P O Dy O O O O O Dy Dy O O O Dy O O P", "tags": "000101011001010100111011011100010111100000010000100101010111101011000101121212111112222212121112122222221121222112121211212212111121221211222111111111111111111111111111", "positions_angstrom": [[7.743, 0.365, 5.695], [9.655, 6.299, 8.314], [7.18, 1.645, 6.57], [8.714, 7.325, 11.141], [1.966, 5.513, 5.897], [3.096, 3.909, 9.904], [10.245, 7.582, 7.528], [2.163, 9.448, 10.515], [1.475, 0.334, 11.011], [6.762, 8.245, 5.5], [7.498, 1.3, 8.148], [10.442, 9.385, 13.28], [8.402, 5.485, 7.663], [5.433, 4.623, 11.396], [0.429, 5.288, 8.235], [9.217, 10.235, 13.923], [3.124, 0.401, 6.921], [3.268, 7.054, 7.659], [7.927, 3.895, 18.361], [1.566, 3.743, 12.034], [7.376, 5.045, 13.305], [9.973, 4.476, 5.943], [3.961, 4.972, 10.812], [1.994, 2.647, 13.117], [5.882, 6.712, 7.488], [6.309, 5.726, 12.333], [9.527, 1.0, 10.356], [8.917, 8.914, 10.858], [1.796, 0.036, 7.791], [5.55, 1.588, 6.37], [4.544, 6.226, 8.246], [1.149, 6.797, 13.715], [3.195, 3.532, 8.338], [9.249, 6.597, 9.808], [2.755, 1.943, 14.34], [9.732, 0.661, 15.106], [6.317, 3.795, 21.021], [1.057, 1.199, 8.686], [6.973, 10.341, 8.697], [4.412, 6.795, 5.361], [4.245, 4.676, 7.863], [9.366, 8.758, 5.509], [4.045, 2.17, 8.446], [2.743, 4.938, 11.965], [7.913, 9.271, 6.089], [8.308, 4.665, 6.266], [7.144, 5.593, 5.462], [2.264, 9.379, 8.837], [0.849, 2.924, 10.818], [2.872, 6.86, 6.081], [5.365, 10.351, 8.339], [4.302, 6.29, 9.869], [7.734, 9.245, 7.738], [1.29, 8.214, 11.114], [6.051, 6.814, 5.876], [7.202, 6.808, 11.423], [7.751, 3.126, 6.24], [8.519, 10.454, 11.093], [8.438, 0.4, 12.64], [3.567, 9.596, 11.488], [7.074, 7.508, 16.012], [1.903, 3.441, 7.326], [9.778, 7.1, 12.332], [0.908, 4.65, 6.803], [0.344, 4.577, 12.79], [0.622, 8.066, 12.647], [0.64, 10.018, 6.82], [0.274, 8.526, 6.329], [4.538, 0.976, 7.488], [0.579, 1.422, 10.222], [1.712, 7.989, 5.691], [7.103, 10.445, 10.289], [8.68, 4.158, 16.979], [2.185, 5.75, 22.818], [0.34, 2.267, 20.152], [10.158, 2.255, 22.611], [1.743, 9.121, 16.086], [2.186, 9.251, 22.821], [3.927, 1.614, 20.781], [10.457, 5.956, 20.388], [9.879, 5.362, 14.974], [5.777, 5.584, 20.241], [8.91, 7.179, 20.44], [3.651, 9.25, 24.218], [6.316, 0.507, 23.116], [7.431, 2.258, 22.819], [4.903, 5.756, 22.634], [6.316, 7.504, 23.117], [0.726, 4.088, 20.981], [4.946, 0.503, 24.591], [1.921, 1.976, 15.739], [7.762, 4.007, 24.635], [5.792, 0.903, 17.3], [0.467, 2.105, 18.108], [0.734, 5.853, 18.554], [7.428, 9.256, 22.821], [4.035, 0.481, 16.523], [3.651, 2.249, 24.218], [8.908, 2.255, 24.199], [10.2, 7.505, 24.566], [7.76, 0.508, 24.634], [10.157, 5.754, 22.611], [3.65, 5.75, 24.216], [4.903, 9.255, 22.635], [5.993, 7.473, 20.898], [9.145, 9.149, 20.531], [2.503, 7.499, 24.634], [2.44, 2.457, 19.813], [2.503, 4.0, 24.634], [4.947, 7.501, 24.591], [1.072, 0.5, 23.099], [10.494, 9.393, 19.157], [1.844, 9.326, 20.023], [1.071, 4.0, 23.096], [7.467, 9.578, 19.708], [2.503, 0.499, 24.639], [7.519, 2.113, 20.452], [8.908, 5.754, 24.199], [2.732, 5.966, 18.126], [9.119, 1.036, 20.497], [10.202, 4.002, 24.567], [6.907, 5.119, 18.67], [10.199, 0.504, 24.567], [4.947, 4.003, 24.592], [1.073, 7.554, 20.971], [4.904, 2.257, 22.635], [6.071, 0.762, 21.027], [3.548, 7.007, 16.564], [5.581, 9.327, 20.206], [8.917, 3.671, 19.694], [2.186, 2.248, 22.82], [2.854, 2.016, 17.779], [1.071, 7.501, 23.096], [8.907, 9.254, 24.199], [3.336, 9.098, 17.159], [7.43, 5.755, 22.819], [5.143, 9.498, 18.327], [5.613, 4.581, 15.468], [7.761, 7.504, 24.633], [6.316, 4.005, 23.117], [10.156, 9.254, 22.611], [4.035, 5.446, 19.502], [4.653, 1.599, 18.978], [2.363, 4.058, 17.526], [0.603, 5.395, 14.085], [7.01, 10.028, 16.515], [1.755, 4.845, 14.926], [2.802, 7.984, 18.856], [4.571, 9.006, 13.86], [5.213, 3.138, 15.594], [6.34, 2.101, 15.596], [7.828, 8.831, 15.995], [4.59, 2.919, 16.986], [0.217, 10.31, 16.906], [2.273, 8.64, 13.334], [5.099, 6.43, 13.132], [1.136, 0.551, 21.026], [4.158, 2.793, 14.488], [9.142, 8.761, 16.746], [7.613, 5.494, 15.327], [3.506, 6.9, 14.346], [7.166, 2.387, 18.456], [3.114, 0.514, 13.606], [8.113, 9.125, 14.476], [0.429, 3.812, 16.62], [2.228, 0.016, 18.314], [3.646, 10.193, 20.656], [3.446, 9.602, 13.076]]}, "structure_after_r2SCAN": {"cell_angstrom": [10.5, 10.5, 30.0], "elements": "O Si Si Si O O O Si O O O O O O O Si O O Si Si O O Si O O Si O O Si O Si O Si O Si O O O Si O O O O O Si Si O O O Si O O O O Si O O Si O O O O O Si O Si O Si Si Si O O O O Hf O O O Hf Hf O Hf O Hf Hf O O Hf O O O O Hf O O O O Hf Hf O O O Hf O O Hf O O O O Hf O Hf Hf O O Hf Hf Hf O O O O O O O O O Hf O O Hf Hf Hf Hf O O O O Hf O O O O P O O O O P O P O Dy O O O O O Dy Dy O O O Dy O O P", "tags": "000101011001010100111011011100010111100000010000100101010111101011000101121212111112222212121112122222221121222112121211212212111121221211222111111111111111111111111111", "positions_angstrom": [[7.743, 0.365, 5.695], [9.655, 6.299, 8.314], [7.18, 1.645, 6.57], [8.727, 7.2, 11.183], [1.966, 5.513, 5.897], [3.098, 3.904, 9.914], [10.245, 7.582, 7.528], [2.138, 9.299, 10.466], [1.521, 0.199, 11.008], [6.762, 8.245, 5.5], [7.498, 1.3, 8.148], [10.632, 9.169, 13.263], [8.402, 5.485, 7.663], [5.55, 4.477, 11.256], [0.429, 5.288, 8.235], [9.366, 9.973, 13.903], [3.124, 0.401, 6.921], [3.268, 7.054, 7.659], [8.147, 3.131, 18.161], [1.78, 3.556, 12.006], [7.623, 4.619, 13.114], [9.973, 4.476, 5.943], [4.068, 4.908, 10.787], [2.309, 2.403, 12.989], [5.882, 6.712, 7.488], [6.483, 5.404, 12.32], [9.579, 0.871, 10.381], [8.866, 8.797, 10.963], [1.796, 0.036, 7.791], [5.55, 1.588, 6.37], [4.544, 6.226, 8.246], [1.109, 6.537, 13.799], [3.195, 3.532, 8.338], [9.223, 6.57, 9.794], [2.979, 1.491, 14.132], [9.897, 0.295, 15.162], [6.5, 3.005, 20.819], [1.057, 1.199, 8.686], [6.973, 10.341, 8.697], [4.412, 6.795, 5.361], [4.245, 4.676, 7.863], [9.366, 8.758, 5.509], [4.045, 2.17, 8.446], [2.924, 4.831, 12.03], [7.913, 9.271, 6.089], [8.308, 4.665, 6.266], [7.144, 5.593, 5.462], [2.264, 9.379, 8.837], [0.96, 2.785, 10.83], [2.872, 6.86, 6.081], [5.365, 10.351, 8.339], [4.341, 6.261, 9.88], [7.734, 9.245, 7.738], [1.235, 8.065, 11.003], [6.051, 6.814, 5.876], [7.249, 6.634, 11.506], [7.751, 3.126, 6.24], [8.548, 10.357, 11.129], [8.586, 0.265, 12.696], [3.611, 9.285, 11.29], [7.337, 6.963, 15.742], [1.903, 3.441, 7.326], [9.853, 6.888, 12.292], [0.908, 4.65, 6.803], [0.539, 4.304, 12.795], [0.712, 7.809, 12.6], [0.64, 10.018, 6.82], [0.274, 8.526, 6.329], [4.538, 0.976, 7.488], [0.625, 1.305, 10.243], [1.712, 7.989, 5.691], [7.147, 10.415, 10.291], [8.902, 3.392, 16.788], [2.384, 4.954, 22.613], [0.544, 1.494, 19.936], [10.358, 1.458, 22.406], [2.047, 8.457, 15.843], [2.385, 8.454, 22.616], [4.129, 0.842, 20.587], [10.67, 5.171, 20.168], [10.056, 4.833, 15.007], [5.976, 4.801, 20.035], [9.132, 6.399, 20.234], [3.851, 8.453, 24.013], [6.515, -0.29, 22.911], [7.631, 1.461, 22.614], [5.103, 4.959, 22.429], [6.515, 6.708, 22.912], [0.936, 3.304, 20.779], [5.146, -0.293, 24.386], [2.158, 1.441, 15.526], [7.961, 3.21, 24.43], [6.032, 0.187, 17.152], [0.696, 1.357, 17.903], [0.968, 5.138, 18.36], [7.628, 8.459, 22.616], [4.262, -0.214, 16.368], [3.851, 1.452, 24.013], [9.108, 1.458, 23.994], [10.4, 6.708, 24.361], [7.96, -0.289, 24.429], [10.356, 4.957, 22.406], [3.85, 4.953, 24.011], [5.103, 8.458, 22.43], [6.189, 6.679, 20.701], [9.368, 8.364, 20.324], [2.703, 6.702, 24.43], [2.639, 1.684, 19.629], [2.703, 3.203, 24.429], [5.146, 6.704, 24.386], [1.271, -0.297, 22.894], [10.704, 8.628, 18.933], [2.049, 8.554, 19.821], [1.271, 3.203, 22.891], [7.68, 8.777, 19.542], [2.702, -0.297, 24.434], [7.722, 1.332, 20.262], [9.108, 4.957, 23.994], [2.954, 5.248, 17.861], [9.322, 0.261, 20.29], [10.401, 3.205, 24.362], [7.137, 4.36, 18.488], [10.398, -0.292, 24.362], [5.146, 3.207, 24.388], [1.282, 6.773, 20.772], [5.104, 1.46, 22.43], [6.282, -0.028, 20.818], [3.815, 6.355, 16.375], [5.792, 8.535, 20.011], [9.133, 2.896, 19.497], [2.386, 1.452, 22.616], [3.092, 1.324, 17.595], [1.27, 6.704, 22.892], [9.107, 8.457, 23.994], [3.582, 8.41, 17.005], [7.63, 4.958, 22.614], [5.381, 8.776, 18.139], [6.006, 3.795, 15.344], [7.961, 6.708, 24.428], [6.515, 3.209, 22.912], [10.356, 8.458, 22.406], [4.261, 4.724, 19.234], [4.864, 0.881, 18.804], [2.563, 3.326, 17.347], [0.746, 5.084, 14.12], [7.404, 9.37, 16.562], [1.964, 4.559, 14.889], [3.03, 7.24, 18.672], [4.72, 8.574, 13.57], [5.516, 2.39, 15.435], [6.568, 1.283, 15.414], [8.128, 8.256, 15.795], [4.848, 2.21, 16.81], [0.492, 9.619, 16.74], [2.417, 8.16, 13.107], [5.341, 5.933, 13.317], [1.332, -0.233, 20.825], [4.466, 2.149, 14.306], [9.51, 8.051, 16.383], [7.821, 4.921, 15.18], [3.548, 6.441, 14.203], [7.378, 1.63, 18.264], [3.149, 0.046, 13.415], [8.27, 8.794, 14.327], [0.62, 3.042, 16.39], [2.435, -0.714, 18.136], [3.861, 9.423, 20.451], [3.562, 9.169, 12.864]]}, "notes_on_the_results": {"known_limit": "Where our DFT code holds a lanthanide's 4f shell in the core, it uses pslibrary's PAW files with an added f projector. That projector was set by agreement with VASP, so a repeat in VASP isn't wholly independent. "}, "run_times": ["melt and quench of 2 cells with the learned potential PET-MAD, 64 runs (168 atoms): 2,572 to 6,268 s each on 4 vCPUs (AMD EPYC, Intel Xeon).", "r²SCAN relaxation in our DFT code, 128 runs (168 atoms): 143 to 1,090 s each on 16 vCPUs (AMD EPYC, Intel Xeon).", "HSE06 single point in our DFT code, 4 runs (168 atoms): 658 to 1,428 s each on 16 vCPUs (AMD EPYC, Intel Xeon)."]}